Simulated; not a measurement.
{"formula": "MgNiMnF6", "space_group": "P-31c", "property": "a calculation that gave no result", "of": {"calculation": "magnetocrystalline anisotropy", "settings": {"functional": "r2SCAN", "self-consistent": false}}, "method": {"name": "magnetocrystalline anisotropy, for the crystal as relaxed in r²SCAN+U (U = 2.4 eV on Ni and 1.7 eV on Mn)", "program": "dft"}, "notes": ["The remaining notes are on the crystal's structure and ground state.", "In our tests on five chlorides and bromides, the gap in r²SCAN with a U was up to 1.5 eV too narrow. We have tested no fluoride, whose gap may be several eV too narrow.", "r²SCAN+U can choose the wrong magnetic order, or give one to a crystal that really has none."], "structure": {"cell": {"a": 5.13, "c": 9.163}, "sites": [["Mg", "2c", "1/3", "2/3", 0.25], ["Ni", "2d", "2/3", "1/3", 0.25], ["Mn", "2b", 0, 0, 0], ["F", "12i", 0.0037, 0.3458, 0.1333]], "relaxed_in": "r²SCAN+U (U = 2.4 eV on Ni and 1.7 eV on Mn)", "starting_structure": "a calculated one from the Alexandria database"}, "ground_state": {"method": "r²SCAN+U", "program": "dft", "energy_above_hull_meV_per_atom": 15, "magnetic_order": "ferrimagnetic"}, "notes_on_the_results": {"notes": ["The anisotropy is not settled, since the spins' response to spin–orbit coupling comes out unstable. An unstable response may be the method's fault, or the calculated collinear order may be no minimum."]}, "run_times": {"this_calculation": ["r²SCAN single point with force-theorem magnetic anisotropy, stopped by an error, 3 runs (18 atoms, 48 k-points, spin-polarised): 20 to 44 s each on 16 vCPUs (AMD EPYC), summing to 85 s."]}}